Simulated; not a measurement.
{"formula": "TiTaAu", "space_group": "P4/nmm", "property": "Mössbauer parameters", "of": {"nucleus": "197Au"}, "method": {"name": "r²SCAN", "program": "dft", "known_error": "Those of linear gold(I) were 11 to 38% too small, and those of square-planar gold(III) up to 1.9 mm/s off, most of all where the measured one is near zero."}, "notes": ["Spin–orbit coupling is left out, which can move the gradients at and beside Ta and Au. In our tests it moved some heavy elements' by next to nothing, and Bi's in Bi₂Se₃ by over half.", "The line was fitted to shifts from −1.47 to +2.45 mm/s, so one outside that range may be further off."], "structure": {"origin_choice": 2, "cell": {"a": 3.347, "c": 9.229}, "sites": [["Ti", "2c", 0.25, 0.25, 0.2409], ["Ta", "2c", 0.25, 0.25, 0.5809], ["Au", "2c", 0.25, 0.25, 0.9094]], "relaxed_in": "r²SCAN", "starting_structure": "a guess, made by putting other elements into a known structure and scaling its cell"}, "values": {"sites": {"Au": {"isomer_shift_mm_per_s": null, "quadrupole_splitting_mm_per_s": -1.93, "Vzz_1e21_V_per_m2": -18.1, "asymmetry": 0, "Vzz_axis": "along c (along its bonds to Ta and Ti)"}}}, "ground_state": {"method": "r²SCAN", "program": "dft", "energy_above_hull_meV_per_atom": 17, "magnetic_order": "none"}, "notes_on_the_results": {"notes": ["The parameters are for atoms at rest. Velocities are for the γ ray of 77.3 keV. The splitting has the sign of eQVzz, for the ground level's tabulated quadrupole moment Q of +547 mb (Stone, IAEA, INDC(NDS)-0833, 2021).", "At Au the isomer shift comes out as +4.57 mm/s.", "By Löwdin's projections in the DFT code, Au's d orbitals hold 9.59 electrons, and dxy + dx²−y² − (dxz + dyz)/2 − dz² is +0.04, with z along the axis of Vzz. These counts move charge from anions to cations, so they compare only between sites with like neighbours, and to about 0.03 electron. A positive imbalance makes Vzz more positive, but uneven p orbitals, which aren't counted, often outweigh it.", "The isomer shift is against a source in Pt, from the density at the nucleus by a straight line that is fitted to the measured shifts of 12 sites. It misses those by nearly a fifth of their range, so the shift isn't given as a value."]}, "run_times": {"this_property": ["r²SCAN single point with electric field gradients (6 atoms, 3,888 k-points): 74 s on 4 vCPUs (Intel Xeon).", "r²SCAN single point with electric field gradients on a coarser k-mesh as a check (6 atoms, 1,800 k-points): 59 s on 4 vCPUs (Intel Xeon).", "r²SCAN single point (6 atoms, 864 k-points): 17 s on 4 vCPUs (AMD EPYC).", "Together these used 10 vCPU-minutes."]}}